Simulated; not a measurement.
{"formula": "Ca3MgAg", "space_group": "P2_1/m", "property": "Bader charges", "method": {"name": "r²SCAN, with Bader's analysis of the density", "program": "our DFT code", "known_error": "In our tests on over 100 crystals, our DFT code's and VASP's mean charges of an element differed by 0.01 e in the median, and by about 0.3 e at most, in perchlorates, where our DFT code's match a calculation with all the electrons."}, "notes": ["Sites are numbered by element in the order of the structure's list, and are given only where an element's atoms differ by 0.05 e or more.", "A Bader charge is not an oxidation state: in a salt it's usually smaller, and in an alloy it also counts how the atoms share the space.", "Our own script averages the atoms' charges, and gives any maximum of the density on a bond between two like atoms of a non-metal or metalloid to those atoms.", "Electrons between the atoms, as in an electride, count as an atom's unless the density has a maximum there."], "structure": {"cell": {"a": 8.006, "b": 4.906, "c": 8.918, "beta": 111.48}, "sites": [["Ca", "2e", 0.0535, 0.25, 0.2357], ["Ca", "2e", 0.3163, 0.25, 0.9312], ["Ca", "2e", 0.6454, 0.25, 0.4016], ["Mg", "2e", 0.6831, 0.25, 0.8118], ["Ag", "2e", 0.0591, 0.25, 0.5855]], "relaxed_in": "r²SCAN", "starting_structure": "a calculated one from the Alexandria database"}, "values": {"mean_charges_e": {"Ca": 1.21, "Mg": -2.12, "Ag": -1.5}, "charges_of_unlike_sites_e": {"Ca1": 1.24, "Ca2": 1.11, "Ca3": 1.27}, "mean_basin_volumes_Å3": {"Ca": 19.6, "Mg": 64.4, "Ag": 39.8}}, "ground_state": {"method": "r²SCAN", "program": "our DFT code", "energy_above_hull_meV_per_atom": 69, "magnetic_order": "none"}, "run_times": {"this_property": ["Our DFT code, r²SCAN single point with Bader charges (10 atoms, 270 k-points): 46 s on 16 vCPUs (AMD EPYC)."]}}